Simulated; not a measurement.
{"title": "GeH₃CH₃(g) → GeH₂CH₃* + H*, at two bonded surface atoms (bare Si and bare Si) on otherwise H-covered Si(110)", "sort": "dissociative adsorption", "process": "epitaxy on Si from the vapour, or its doping, pretreatment or contamination", "equation": "GeH₃CH₃(g) → GeH₂CH₃* + H*", "surface": "H-covered Si(110): unreconstructed. Each dangling bond bears H, except at the reacting site. The site is two bonded surface atoms (Si and Si), which are bare. What it costs to uncover a site isn't counted. In the equation, * marks a group on the surface.", "molecules": ["methylgermane"], "series": [{"series": "dissociative adsorption, as the reaction changes (crystal: Si; face: (110); cover of the other sites: H; at two bonded surface atoms (bare Si and bare Si))", "what_changes": "the reaction", "here": "GeH₃CH₃(g) → GeH₂CH₃* + H*"}, {"series": "dissociative adsorption, as the face changes (reaction: GeH₃CH₃(g) → GeH₂CH₃* + H*; crystal: Si; cover of the other sites: H)", "what_changes": "the face", "here": "(110), at two bonded surface atoms (bare Si and bare Si)"}, {"series": "dissociative adsorption, as the crystal changes (reaction: GeH₃CH₃(g) → GeH₂CH₃* + H*; face: (110); cover of the other sites: H; site: two bonded surface atoms)", "what_changes": "the crystal", "here": "Si, at two bonded surface atoms (bare Si and bare Si)"}], "method": {"slab": "The slab has 5 atomic layers, and was built at the bulk's r²SCAN+rVV10 lattice constants. Its lowest layer is held, as is the underside's ending of H. The top's reconstruction and cover were chosen, and weren't tested against others. For this record DFT relaxed all but the 24 held atoms of the slab's 82 (Si₆₀H₂₂), in a periodic cell of 11.53 by 10.87 Å at 90° (1.25 nm²) that is 27.5 Å high.", "dft": "Plane-wave PAW DFT in our DFT code, with a cutoff of 510 eV (around which the plane waves fade out), a 2×2 mesh of k-points shifted from Γ by 0.5 and 0.5 of a step, Gaussian smearing of 0.02 eV and a dipole correction. Each gas is one molecule in a box, at the same cutoff. Structures were converged on r²SCAN+rVV10's own forces, to 0.03 eV/Å unless a doubt says otherwise, by our optimiser, in which a learned potential only chooses the next point. Each energy is then a single point with a search for lower electronic states, magnetic ones included. The values in HSE06-D3(BJ), rev-vdW-DF2 and RPBE are such single points on r²SCAN+rVV10's structures, and not those methods' own minima or saddles. RPBE has no dispersion term, so can put a state that dispersion binds, as it does a large adsorbed molecule, far too high.", "search": "Paths were searched with the potential PET-MAD (PET-MAD-S 1.6, learned from r²SCAN without spin), with D3(BJ) added. From 2 choices of reacting atoms it relaxed 112 poses with the bonds half made, tried to climb from 16 of them to saddles, and drove the bonds from 10 other starts, and found 8 paths, repeats included. 3 of the lowest paths were then tried in DFT. The record gives one that runs downhill from the gas if there is one, and otherwise the lowest, preferring those without side reactions. Each saddle has a negative curvature in DFT, and was followed down on both sides. A lower path, or another reaction altogether, may exist. Any barrier between the gas and the path's start wasn't searched for in DFT.", "clusters": "A value “on a cluster” is the slab's in HSE06-D3(BJ), plus the named method's less HSE06-D3(BJ)'s on CH18GeSi6, which is cut from each structure around the reacting atoms, with H on its 10 cut bonds. A gas is its own cluster. Those runs are our DFT code's, all-electron and scalar-relativistic, with the functionals in x2c-TZVPPall with added diffuse functions, and with no counterpoise correction. CCSD(T) is on restricted Hartree–Fock orbitals, with a frozen core and frozen natural orbitals, in x2c-TZVPPall, and MP2 adds the step to x2c-QZVPPall with diffuse functions, without extrapolating. Whatever the cluster leaves out, such as most of a molecule's binding by dispersion, stays the hybrid's. As a test of the cut, the change from r²SCAN+rVV10 to HSE06-D3(BJ) in the barrier differs by 0.02 eV between cluster and slab, or 4% of that value.", "zero_point_terms": "They are harmonic, from the vibrations of 16 atoms at and around the reacting bonds, with all the others held. Each is for r²SCAN+rVV10's own states, and needn't suit a method whose value is between others.", "warnings": "The optimiser's points go through the program's interface for dynamics, which can warn of a trajectory's energy whenever the search jumps to an unrelated structure. A real change of electronic state at a given structure shows against its single point, and is then listed as a doubt."}, "known_errors": ["This sort of step missed our check against measurements. Against 3 measured activation energies of hydrides' and HCl's sticking on Si(001) and Ge(001), with zero-point terms added and the lowest of our mechanisms for each, r²SCAN+rVV10 was off by 0.33 eV on average (98% of their mean size), and too low in each. On the same structures the error was 0.26 eV (77%) in HSE06-D3(BJ), 0.21 eV (62%) in rev-vdW-DF2, 0.19 eV (57%) in RPBE. An apparent activation energy of sticking is only a rough measure of the saddle's energy from the gas.", "In 94 random steps of this kind, a second search with two to four times the tries found a path more than 0.1 eV lower, or one with no barrier, in 6, where barriers averaged 1.0 eV. Six slower ones hadn't ended, and neither search can find a mechanism that wasn't among its routes.", "On our structures, mostly of non-metals, VASP's single points repeated 133 of r²SCAN+rVV10's barriers to 0.008 eV on average (1% of their mean size), and 159 reaction energies to 0.012 eV (1%). A finer k-mesh moved such values by under 0.01 eV on average (under 1%), and by 0.17 eV at most.", "Energies are electronic ones, extrapolated to no smearing, with no zero-point, thermal or entropy terms and no spin–orbit coupling. They hold for this slab and coverage, and the slab's size wasn't varied for this case."], "reacting_bonds": {"site_and_mechanism": "GeH₂CH₃ goes to a surface Si atom and H to the other", "bonds_to_form": ["Ge83–Si2", "H88–Si5"], "bonds_to_break": ["Ge83–H88"]}, "outcome": "One saddle was found on the path.", "values": [{"quantity": "barrier", "definition": "The energy of the saddle less that of the path's start.", "eV": {"r²SCAN+rVV10": 0.42, "CCSD(T) on a cluster": 0.51, "HSE06-D3(BJ)": 0.41, "rev-vdW-DF2": 0.44, "RPBE": 0.38, "ωB97M-V on a cluster": 0.52}, "agreement": "The slab's 3 methods with dispersion span 0.03 eV, or 7% of r²SCAN+rVV10's value.", "zero_point_term_to_add_eV": {"r²SCAN+rVV10": -0.02}}, {"quantity": "saddle's energy from the gas", "definition": "The energy of the saddle less that of the reactants apart. It's negative where the saddle lies below the gas's level.", "eV": {"r²SCAN+rVV10": -0.15, "CCSD(T) on a cluster": -0.01, "HSE06-D3(BJ)": -0.25, "rev-vdW-DF2": -0.08, "RPBE": 0.45, "ωB97M-V on a cluster": -0.08}, "agreement": "The slab's 3 methods with dispersion agree on the sign, and span 0.17 eV, or 113% of r²SCAN+rVV10's value. RPBE, without dispersion, has the opposite sign to r²SCAN+rVV10.", "zero_point_term_to_add_eV": {"r²SCAN+rVV10": 0.01}}, {"quantity": "reverse barrier", "definition": "The energy of the saddle less that of the path's end.", "eV": {"r²SCAN+rVV10": 2.32, "CCSD(T) on a cluster": 2.48, "HSE06-D3(BJ)": 2.29, "rev-vdW-DF2": 2.15, "RPBE": 2.1, "ωB97M-V on a cluster": 2.41}, "agreement": "The slab's 3 methods with dispersion span 0.17 eV, or 7% of r²SCAN+rVV10's value.", "zero_point_term_to_add_eV": {"r²SCAN+rVV10": -0.06}}, {"quantity": "largest rise", "definition": "Each method's own largest rise from one state to a later one, between the reactants and the products, among the states that it calculated. In r²SCAN+rVV10 it's from the path's start to the saddle.", "eV": {"r²SCAN+rVV10": 0.42, "CCSD(T) on a cluster": 0.51, "HSE06-D3(BJ)": 0.41, "rev-vdW-DF2": 0.44, "RPBE": 0.45, "ωB97M-V on a cluster": 0.52}, "agreement": "The slab's 3 methods with dispersion span 0.03 eV, or 7% of r²SCAN+rVV10's value.", "zero_point_term_to_add_eV": {"r²SCAN+rVV10": -0.02}}, {"quantity": "adsorption energy", "definition": "The energy of the path's start less that of the reactants apart. It's negative where the gas binds, before it reacts. Only places near the reacting sites were searched.", "eV": {"r²SCAN+rVV10": -0.57, "CCSD(T) on a cluster": -0.52, "HSE06-D3(BJ)": -0.67, "rev-vdW-DF2": -0.52, "RPBE": 0.07, "ωB97M-V on a cluster": -0.6}, "agreement": "The slab's 3 methods with dispersion agree on the sign, and span 0.15 eV, or 26% of r²SCAN+rVV10's value. RPBE, without dispersion, has the opposite sign to r²SCAN+rVV10.", "zero_point_term_to_add_eV": {"r²SCAN+rVV10": 0.03}}, {"quantity": "reaction energy", "definition": "The energy of the path's end less that of the reactants apart. It's negative where the step releases energy. The product is the minimum in which this path ends, and may not be the lowest.", "eV": {"r²SCAN+rVV10": -2.46, "CCSD(T) on a cluster": -2.49, "HSE06-D3(BJ)": -2.54, "rev-vdW-DF2": -2.23, "RPBE": -1.66, "ωB97M-V on a cluster": -2.49}, "agreement": "The slab's 3 methods with dispersion agree on the sign, and span 0.31 eV, or 13% of r²SCAN+rVV10's value. RPBE, without dispersion, has the same sign as r²SCAN+rVV10.", "zero_point_term_to_add_eV": {"r²SCAN+rVV10": 0.07}}, {"quantity": "reaction energy to the lowest product found", "definition": "The same equation's energy, to the lowest product of a separate search over sites and conformers, which a learned potential proposed and DFT relaxed. No path to that product was calculated. This case's series take this value. Its route or site, before it relaxed: GeH₂CH₃ goes to a surface Si atom and H to the other. In it Si2 is bonded to H88, Si14, Si5 and Si4; Si5 is bonded to Si2, Si3, Si17 and Ge83; Ge83 is bonded to H90, H89, C84 and Si5; H88 is bonded to Si2.", "eV": {"r²SCAN+rVV10": -2.55, "HSE06-D3(BJ)": -2.64, "rev-vdW-DF2": -2.32, "RPBE": -1.75}, "agreement": "The slab's 3 methods with dispersion agree on the sign, and span 0.32 eV, or 13% of r²SCAN+rVV10's value. RPBE, without dispersion, has the same sign as r²SCAN+rVV10."}], "rate_constants": {"about": "log₁₀ of rates in s⁻¹ over one saddle at one site, by harmonic transition-state theory. Each takes its method's energies, and r²SCAN+rVV10's quantum vibrations of the atoms that the zero-point terms cover, with those under 50 cm⁻¹ raised to that. The spread is that of the methods with dispersion. It isn't the whole error, since tunnelling, other paths, anharmonic motion and the other atoms' entropy are left out. None is given where a barrier is too low for the theory, or from a molecule that the method binds by under 3kT. They haven't been checked against measurements, and aren't rates of growth or etching.", "tables": [{"of": "From the gas over the saddle. It's for a free site and an ideal gas at 1 Torr, and holds while adsorbed molecules mostly desorb again. None is given where they would mostly fill the site.", "rates": [{"celsius": 400, "log10_per_second": {"r²SCAN+rVV10": 2.1, "CCSD(T) on a cluster": 1.1, "HSE06-D3(BJ)": 2.9, "rev-vdW-DF2": 1.6, "RPBE": -2.3, "ωB97M-V on a cluster": 1.6}, "spread_in_decades": 1.8}, {"celsius": 600, "log10_per_second": {"r²SCAN+rVV10": 2.0, "CCSD(T) on a cluster": 1.3, "HSE06-D3(BJ)": 2.7, "rev-vdW-DF2": 1.7, "RPBE": -1.4, "ωB97M-V on a cluster": 1.7}, "spread_in_decades": 1.4}, {"celsius": 800, "log10_per_second": {"r²SCAN+rVV10": 2.0, "CCSD(T) on a cluster": 1.4, "HSE06-D3(BJ)": 2.5, "rev-vdW-DF2": 1.7, "RPBE": -0.7, "ωB97M-V on a cluster": 1.7}, "spread_in_decades": 1.1}, {"celsius": 1000, "log10_per_second": {"r²SCAN+rVV10": 2.1, "CCSD(T) on a cluster": 1.5, "HSE06-D3(BJ)": 2.5, "rev-vdW-DF2": 1.8, "RPBE": -0.3, "ωB97M-V on a cluster": 1.8}, "spread_in_decades": 1.0}]}, {"of": "From the path's start over the saddle. The molecule can desorb instead, so this doesn't rank gases by how readily they react.", "rates": [{"celsius": 400, "log10_per_second": {"r²SCAN+rVV10": 9.4, "CCSD(T) on a cluster": 8.7, "HSE06-D3(BJ)": 9.4, "rev-vdW-DF2": 9.2, "RPBE": null, "ωB97M-V on a cluster": 8.7}, "spread_in_decades": 0.7}, {"celsius": 600, "log10_per_second": {"r²SCAN+rVV10": 10.1, "CCSD(T) on a cluster": 9.6, "HSE06-D3(BJ)": 10.1, "rev-vdW-DF2": 10.0, "RPBE": null, "ωB97M-V on a cluster": 9.5}, "spread_in_decades": 0.6}, {"celsius": 800, "log10_per_second": {"r²SCAN+rVV10": 10.5, "CCSD(T) on a cluster": 10.1, "HSE06-D3(BJ)": 10.6, "rev-vdW-DF2": 10.4, "RPBE": null, "ωB97M-V on a cluster": 10.1}, "spread_in_decades": 0.5}, {"celsius": 1000, "log10_per_second": {"r²SCAN+rVV10": 10.8, "CCSD(T) on a cluster": 10.5, "HSE06-D3(BJ)": 10.9, "rev-vdW-DF2": 10.8, "RPBE": null, "ωB97M-V on a cluster": 10.4}, "spread_in_decades": 0.5}]}, {"of": "Backwards from the path's end over the saddle.", "rates": [{"celsius": 400, "log10_per_second": {"r²SCAN+rVV10": -3.8, "CCSD(T) on a cluster": -5.0, "HSE06-D3(BJ)": -3.6, "rev-vdW-DF2": -2.6, "RPBE": -2.2, "ωB97M-V on a cluster": -4.5}, "spread_in_decades": 2.4}, {"celsius": 600, "log10_per_second": {"r²SCAN+rVV10": 0.1, "CCSD(T) on a cluster": -0.8, "HSE06-D3(BJ)": 0.3, "rev-vdW-DF2": 1.1, "RPBE": 1.4, "ωB97M-V on a cluster": -0.4}, "spread_in_decades": 1.9}, {"celsius": 800, "log10_per_second": {"r²SCAN+rVV10": 2.6, "CCSD(T) on a cluster": 1.8, "HSE06-D3(BJ)": 2.7, "rev-vdW-DF2": 3.4, "RPBE": 3.6, "ωB97M-V on a cluster": 2.2}, "spread_in_decades": 1.6}, {"celsius": 1000, "log10_per_second": {"r²SCAN+rVV10": 4.3, "CCSD(T) on a cluster": 3.6, "HSE06-D3(BJ)": 4.4, "rev-vdW-DF2": 4.9, "RPBE": 5.1, "ωB97M-V on a cluster": 3.9}, "spread_in_decades": 1.3}]}]}, "states": {"about": "All of these are r²SCAN+rVV10's, unless a key names another method. An atom's number is its place in the cell, and a bonded neighbour is any atom within about 1.3 times the sum of the covalent radii, which at a saddle can be a mere contact. Energies count from the surface before the step, with any arriving gas far away. An imaginary wavenumber is from DFT's curvature along a direction that the optimiser's model gave, so its size is a lower limit. Stiff vibrations are the harmonic ones above 1300 cm⁻¹, of the atoms around the reacting bonds alone. Bader's charges are left out where their basins were doubtful, and on a slab with covalent bonds between like atoms, where their signs can mislead. Löwdin's are on another scale, and are too positive by the electrons that their orbitals miss, as their mean shows. A slab's gap and edges are those of the whole thin slab at its k-points, surface states and underside included, so they aren't the material's own. Those points omit Γ, so they can overstate even the slab's gap, and serve only to compare states. Where a molecule has no bound empty level, its LUMO is a state of its box. The dipole is the whole cell's, and is positive where its positive end is on top.", "in_order": [{"state": "the surface before the step", "is": "a minimum", "stiff_vibrations_per_cm": [2136, 2160], "bonded_neighbours_Å": {"Si2": "Si5 2.28, Si4 2.37, Si14 2.41", "Si5": "Si2 2.28, Si17 2.32, Si3 2.34"}, "loewdin_charges_e": {"Si2": -0.14, "Si5": 0.22, "mean of all atoms": 0.04}, "gap_eV": {"r²SCAN+rVV10": 1.0, "HSE06-D3(BJ)": 1.41}, "band_edges_from_the_vacuum_eV": {"r²SCAN+rVV10": {"highest_filled": -5.14, "lowest_empty": -4.15}, "HSE06-D3(BJ)": {"highest_filled": -5.35, "lowest_empty": -3.94}}, "dipole_e_Å": -0.07}, {"state": "the arriving gas", "is": "a molecule of GeCH₆", "lengths_Å": {"Ge83–H88": 1.53}, "stiff_vibrations_per_cm": [1464, 1466, 2139, 2143, 2143, 3051, 3137, 3138], "bonded_neighbours_Å": {"Ge83": "H89 1.53, H90 1.53, H88 1.53, C84 1.94", "H88": "Ge83 1.53"}, "loewdin_charges_e": {"Ge83": 0.56, "H88": -0.06, "mean of all atoms": 0.04}, "homo_lumo_gap_eV": {"r²SCAN+rVV10": 7.77, "HSE06-D3(BJ)": 7.98}}, {"state": "the path's start", "is": "a minimum", "energy_eV": -0.57, "lengths_Å": {"Ge83–Si2": 3.82, "H88–Si5": 1.78, "Ge83–H88": 1.62}, "bonded_neighbours_Å": {"Si2": "Si5 2.32, Si4 2.38, Si14 2.39", "Si5": "H88 1.78, Si2 2.32, Si17 2.35, Si3 2.35", "Ge83": "H89 1.52, H90 1.52, H88 1.62, C84 1.93", "H88": "Ge83 1.62, Si5 1.78"}, "loewdin_charges_e": {"Si2": -0.23, "Si5": 0.23, "Ge83": 0.67, "H88": -0.08, "mean of all atoms": 0.04}, "gap_eV": {"r²SCAN+rVV10": 1.42, "HSE06-D3(BJ)": 1.86}, "dipole_e_Å": 0.42}, {"state": "the saddle", "is": "a saddle", "energy_eV": -0.15, "lengths_Å": {"Ge83–Si2": 3.0, "H88–Si5": 1.59, "Ge83–H88": 1.85}, "angles_deg": {"H88–Ge83–Si2": 73, "Ge83–H88–Si5": 114}, "imaginary_wavenumber_per_cm": 178, "bonded_neighbours_Å": {"Si2": "Si5 2.33, Si4 2.36, Si14 2.36", "Si5": "H88 1.59, Si2 2.33, Si17 2.35, Si3 2.36, Ge83 2.89", "Ge83": "H89 1.52, H90 1.54, H88 1.85, C84 1.94, Si5 2.89", "H88": "Si5 1.59, Ge83 1.85"}, "loewdin_charges_e": {"Si2": -0.24, "Si5": 0.2, "Ge83": 0.69, "H88": -0.05, "mean of all atoms": 0.04}, "gap_eV": {"r²SCAN+rVV10": 1.35, "HSE06-D3(BJ)": 1.79}, "dipole_e_Å": 0.4}, {"state": "the path's end", "is": "a minimum", "energy_eV": -2.46, "lengths_Å": {"Ge83–Si2": 2.41, "H88–Si5": 1.5, "Ge83–H88": 3.56}, "bonded_neighbours_Å": {"Si2": "Si4 2.35, Si5 2.35, Si14 2.36, Ge83 2.41", "Si5": "H88 1.50, Si17 2.34, Si2 2.35, Si3 2.35", "Ge83": "H90 1.53, H89 1.54, C84 1.95, Si2 2.41", "H88": "Si5 1.50"}, "loewdin_charges_e": {"Si2": 0.01, "Si5": 0.14, "Ge83": 0.42, "H88": -0.05, "mean of all atoms": 0.04}, "gap_eV": {"r²SCAN+rVV10": 2.05, "HSE06-D3(BJ)": 2.49}, "dipole_e_Å": 0.07}]}, "structures": {"about": "Positions in Å of the reacting groups and the atoms that hold them, with the vacuum along +z. The slab is periodic in its plane, so two bonded atoms may be printed a cell apart. The minima and saddles are r²SCAN+rVV10's.", "the path's start": "Si2 3.79 1.13 15.20; Si3 7.68 1.35 14.82; Si4 1.99 2.65 14.86; Si5 5.61 2.45 14.60; Si14 3.86 0.06 13.06; Si17 5.75 4.10 12.95; Ge83 5.48 3.68 17.49; C84 6.40 2.20 18.32; H85 6.22 2.24 19.39; H86 6.01 1.26 17.93; H87 7.47 2.26 18.13; H88 5.83 3.65 15.91; H89 3.97 3.60 17.53; H90 6.02 5.05 17.88", "the saddle": "Si2 3.80 1.21 15.09; Si3 7.69 1.36 14.82; Si4 1.98 2.68 14.85; Si5 5.66 2.55 14.68; Si14 3.83 0.01 13.05; Si17 5.77 4.13 12.94; Ge83 5.04 2.49 17.50; C84 5.39 0.74 18.25; H85 5.63 0.87 19.31; H86 4.51 0.12 18.11; H87 6.24 0.29 17.75; H88 5.72 3.38 16.03; H89 3.65 3.09 17.58; H90 6.05 3.47 18.14", "the path's end": "Si2 3.85 1.36 14.95; Si3 7.69 1.37 14.87; Si4 1.93 2.71 14.88; Si5 5.76 2.72 14.86; Si14 3.85 -0.01 13.02; Si17 5.77 4.09 12.96; Ge83 4.13 0.64 17.23; C84 3.34 -0.94 18.05; H85 3.69 -0.96 19.09; H86 2.25 -0.89 18.05; H87 3.66 -1.85 17.55; H88 5.77 3.59 16.07; H89 3.62 1.88 17.99; H90 5.64 0.59 17.46"}, "run_times": ["relaxations with the learned potential PET-MAD and D3(BJ) (82 atoms): 29 s on 8 vCPUs (AMD EPYC).", "search for the step's paths with the learned potential PET-MAD and D3(BJ) (90 atoms): 1,304 s on 16 vCPUs (AMD EPYC).", "r²SCAN+rVV10 relaxation in our DFT code, with the learned potential PET-MAD choosing the steps, 7 runs (82 to 90 atoms): 28 to 129 s each on 16 vCPUs (AMD EPYC).", "r²SCAN+rVV10 single point in our DFT code, with a search for lower electronic states, 10 runs (82 to 90 atoms): 57 to 192 s each on 16 vCPUs (AMD EPYC, AMD EPYC 9755, Intel Xeon).", "r²SCAN+rVV10 relaxation of a molecule in our DFT code, with the learned potential PET-MAD choosing the steps (8 atoms): 17 s on 8 vCPUs (AMD EPYC).", "r²SCAN+rVV10 single point of a molecule in our DFT code, with a search for lower electronic states (8 atoms): 17 s on 8 vCPUs (AMD EPYC).", "r²SCAN+rVV10 search for saddles and their ends in our DFT code, with the learned potential PET-MAD choosing the steps (90 atoms): 720 s on 16 vCPUs (AMD EPYC).", "search for the lowest product with the learned potential PET-MAD and D3(BJ) (90 atoms): 328 s on 16 vCPUs (AMD EPYC).", "rev-vdW-DF2 single point in our DFT code, with a search for lower electronic states, 2 runs (82 to 90 atoms): 45 to 87 s each on 16 vCPUs (AMD EPYC, AMD EPYC 9755).", "RPBE single point in our DFT code, with a search for lower electronic states, 2 runs (82 to 90 atoms): 38 to 71 s each on 16 vCPUs (AMD EPYC, AMD EPYC 9755).", "HSE06-D3(BJ) single point in our DFT code, with a search for lower electronic states (90 atoms): 20 s on one H100.", "ωB97M-V single point in our DFT code, with a search for lower electronic states (90 atoms): 47 s on one H100.", "rev-vdW-DF2 single point of a molecule in our DFT code, with a search for lower electronic states (8 atoms): 20 s on 8 vCPUs (AMD EPYC).", "RPBE single point of a molecule in our DFT code, with a search for lower electronic states (8 atoms): 12 s on 8 vCPUs (AMD EPYC).", "HSE06-D3(BJ) single point of a molecule in our DFT code, with a search for lower electronic states (8 atoms): 24 s on 8 vCPUs (AMD EPYC).", "HSE06-D3(BJ) single point in our DFT code, with a search for lower electronic states (82 atoms): 13 s on one H200.", "rev-vdW-DF2 single points on 3 structures in our DFT code, with a search for lower electronic states (90 atoms): 184 s on 16 vCPUs (AMD EPYC).", "RPBE single points on 3 structures in our DFT code, with a search for lower electronic states (90 atoms): 155 s on 16 vCPUs (AMD EPYC).", "HSE06-D3(BJ) single points on 3 structures in our DFT code, with a search for lower electronic states (90 atoms): 41 s on one H200.", "r²SCAN+rVV10 force constants by finite differences in our DFT code, 4 runs (82 to 90 atoms): 237 to 1,267 s each on 16 vCPUs (AMD EPYC).", "r²SCAN+rVV10 force constants by finite differences in our DFT code (8 atoms): 147 s on 8 vCPUs (AMD EPYC).", "single points of a molecule or a capped cluster in HSE06-D3(BJ), ωB97M-V, r²SCAN+rVV10, in a triple-zeta basis, in our DFT code, 5 runs (8 to 26 atoms): 5 to 35 s each on 8 vCPUs (AMD EPYC).", "CCSD(T) of a molecule or a capped cluster in a triple-zeta basis, with MP2 in a quadruple-zeta one, in our DFT code, 4 runs (18 to 26 atoms): 57 to 635 s each on 16 vCPUs (AMD EPYC, Intel Xeon).", "CCSD(T) of a molecule or a capped cluster in a triple-zeta basis, with MP2 in a quadruple-zeta one, in our DFT code (8 atoms): 14 s on 8 vCPUs (AMD EPYC)."]}